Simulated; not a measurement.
{"formula": "C22H16N2O14", "space_group": "P-1", "property": "spin–orbit splittings at the band edges", "method": {"name": "r²SCAN with spin–orbit coupling", "program": "dft", "known_error": "In our tests on 11 semiconductors with no atom heavier than tellurium, r²SCAN's split-off energies were typically 5% under the measured ones (in Carrier and Wei, arXiv:cond-mat/0403409), while its gaps are usually too narrow, and its spin splittings have had only one test against measurement (Sakano et al., arXiv:1205.3005)."}, "notes": ["The bands, and so the gap, were made self-consistent with spin–orbit coupling, with no atom moved.", "The crystal has an inversion, which with time reversal keeps every level twofold, so no band's spins are split.", "Coordinates of k are in the reciprocal axes of the conventional cell.", "The remaining notes are on the crystal's structure and ground state.", "In a crystal of molecules, the gap in r²SCAN+rVV10 was typically 35 to 45% narrower than by G₀W₀ in our tests."], "structure": {"cell": {"a": 7.714, "b": 7.996, "c": 8.558, "alpha": 78.73, "beta": 80, "gamma": 81.07}, "sites": [["C", "2i", 0.0257, 0.072, 0.3421], ["C", "2i", 0.0425, 0.1628, 0.4575], ["C", "2i", 0.1594, 0.5488, 0.0591], ["C", "2i", 0.2967, 0.4204, 0.991], ["C", "2i", 0.3185, 0.4193, 0.826], ["C", "2i", 0.3308, 0.9121, 0.8811], ["C", "2i", 0.4089, 0.3095, 0.0874], ["C", "2i", 0.4306, 0.7988, 0.1481], ["C", "2i", 0.4536, 0.3081, 0.7566], ["C", "2i", 0.4533, 0.799, 0.9832], ["C", "2i", 0.4679, 0.2982, 0.5832], ["H", "2i", 0.0438, 0.1245, 0.2147], ["H", "2i", 0.0611, 0.6281, 0.2542], ["H", "2i", 0.0801, 0.2913, 0.4291], ["H", "2i", 0.1299, 0.0792, 0.8782], ["H", "2i", 0.2302, 0.5052, 0.7517], ["H", "2i", 0.3243, 0.884, 0.2018], ["H", "2i", 0.3895, 0.8182, 0.5788], ["H", "2i", 0.3928, 0.3113, 0.2155], ["O", "2i", 0.029, 0.1776, 0.7251], ["O", "2i", 0.0821, 0.6689, 0.9759], ["O", "2i", 0.1328, 0.5233, 0.2191], ["O", "2i", 0.2068, 0.012, 0.958], ["O", "2i", 0.3442, 0.9152, 0.7358], ["O", "2i", 0.356, 0.3677, 0.4992], ["O", "2i", 0.3853, 0.7985, 0.4688], ["N", "2i", 0.0154, 0.0913, 0.6153]], "relaxed_in": "r²SCAN+rVV10", "starting_structure": "a measured one from the Crystallography Open Database"}, "values": {"r²SCAN_gap_without_the_coupling_eV": 3.0, "r²SCAN_gap_with_the_coupling_eV": 3.0, "valence_top_at": "zone-boundary point k = (0.5, 0, 0.5)", "conduction_bottom_at": "near k = (0.5, 0.33, 0)", "valence_spin_splitting_meV": 0, "valence_spin_splitting_coefficient_α_eV_Å": 0, "conduction_spin_splitting_meV": 0, "conduction_spin_splitting_coefficient_α_eV_Å": 0}, "ground_state": {"method": "r²SCAN+rVV10", "program": "dft", "energy_above_hull_meV_per_atom": 237, "magnetic_order": "none"}, "notes_on_the_results": {"notes": ["Without the coupling, neither edge is a threefold level that lies clear of the other bands, so no split-off energy is given."]}, "run_times": {"this_property": ["r²SCAN single point, 2 runs (54 atoms): 5 s (3×3×3 k-mesh) and 25 s (80 k-points) on 16 vCPUs.", "r²SCAN single point with band energies, 2 runs (54 atoms, 3×3×3 k-mesh): 15 s (bands at 92 k-points) and 34 s (bands at 85 k-points) on 16 vCPUs.", "r²SCAN+SOC single point with band energies (54 atoms, 3×3×3 k-mesh, with a search for the band edges over many further k-points): 35 s on 16 vCPUs (Intel Xeon).", "Together these used 30 vCPU-minutes."]}}